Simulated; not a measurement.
{"formula": "KZn2(BO3)Br2", "space_group": "R32", "property": "refractive index and optical absorption", "method": {"name": "r²SCAN by independent particles, moved to HSE06's gap, without excitons, local fields, phonons or spin–orbit coupling", "program": "dft", "known_error": "In our tests on 54 crystals with direct gaps over 1.2 eV, it missed the refractive index measured below the gap by 3% on average, while Abbe numbers were about a quarter too high, and absorption near the edge was often only half the measured."}, "notes": ["The remaining notes are on the crystal's structure and ground state.", "The gap in r²SCAN is typically 20 to 30% too narrow, by our tests."], "values": {"refractive_index_at_long_wavelengths": 1.61, "electronic_permittivity": 2.58, "refractive_index_at_589_nm": 1.63, "refractive_index_at_589_nm_by_polarisation": {"across c": 1.61, "along c": 1.66}, "birefringence_at_long_wavelengths": 0.046, "birefringence_at_589_nm": 0.05, "abbe_number": 43, "onset_of_direct_absorption_at_1_per_μm_eV": 5.43, "onset_above_band_gap_eV": 0.02, "onset_of_direct_absorption_at_10_per_μm_eV": 6.14, "direct_absorption_at_589_nm_per_μm": 0, "efficiency_of_an_ideal_solar_cell_0.5_μm_thick_by_direct_absorption_percent": 0.0}, "structure": {"cell": {"a": 4.967, "c": 28.367}, "sites": [["K", "3a", 0, 0, 0], ["Zn", "6c", 0, 0, 0.1917], ["B", "3b", 0, 0, 0.5], ["O", "9e", 0.7234, 0, 0.5], ["Br", "6c", 0, 0, 0.2763]], "relaxed_in": "r²SCAN", "starting_structure": "a calculated one from the Open Quantum Materials Database"}, "ground_state": {"method": "r²SCAN", "program": "dft", "energy_above_hull_meV_per_atom": 0, "magnetic_order": "none"}, "notes_on_the_results": {"notes": ["Every transition is moved up by 0.89 eV, which makes the least direct gap 5.41 eV, as in HSE06. That is also its band gap.", "The transition across r²SCAN's least direct gap, at Γ, is allowed: its Kane energy 2|p|²/m is 3.33 eV, as a mean over polarisations (5.0 across c and 0.00 along c). That is summed over the 2 transitions within about 0.03 eV of the lowest.", "Some polarisation reaches 1 per μm at 5.42 eV, and at 5.80 eV all of them do, a spread of 0.38 eV. By axis, it is first reached at 5.42 eV across c and 5.80 eV along c.", "Up to 12 eV, the mean ε₂, smoothed, has peaks of 2.4 at 8.1 eV, 3.0 at 8.9 eV, 3.3 at 10.0 eV and 3.1 at 10.9 eV.", "The onsets share the error of HSE06's gap. In our tests on crystals other than halides to which it gave 4 to 6 eV, HSE06 missed 14 measured band gaps by 0.4 eV on average, nearly always too narrow, and 28 edges of absorption by as much, either way."]}, "run_times": {"this_property": ["HSE06 single point with band energies (9 atoms, 32 k-points, bands at 1 k-point): 28 s on 16 vCPUs (AMD EPYC).", "r²SCAN single point with independent-particle optics, 2 runs (9 atoms, 100 k-points): 12 s (1 k-point for the optics, 23 empty bands) and 5.8 min (39 empty bands) on 4 vCPUs (AMD EPYC).", "Together these used 31 vCPU-minutes."]}}